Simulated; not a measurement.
{"title": "Selective deposition: the packing of a layer of SiMe₃Cl [chlorotrimethylsilane] on bare W(110)", "series": [{"series": "Selective deposition: a layer of SiMe₃Cl [chlorotrimethylsilane] on each surface", "what_changes": "the surface"}, {"series": "Selective deposition: a layer of each inhibitor on bare W(110)", "what_changes": "the inhibitor"}], "layer": "a layer of SiC₃H₉ and Cl from SiMe₃Cl, held by Si–W bonds", "equation": "SiMe₃Cl → SiC₃H₉* + Cl*", "notation": "A star marks what is bound to the surface. The bonds to the face that are named or listed are only those of each molecule's largest fragment.", "method": {"slab": "The slab was cut from the bulk crystal, with 4 atomic layers. The lowest 2 are held at the bulk's places. Its pattern was then repeated in a wider cell. For this record DFT relaxed all but the 42 held atoms of the slab's 84 (W₈₄), in a periodic cell of 12.94 by 12.94 Å at 118° (1.48 nm²) that is 22.5 Å high.", "dft": "Plane-wave PAW DFT, with a cutoff of 510 eV (around which the plane waves fade out), a 2×2 mesh of k-points shifted from Γ by 0.5 and 0.5 of a step, Gaussian smearing of 0.2 eV and a dipole correction. Each gas is one molecule in a box, at the same cutoff. Structures were converged on r²SCAN+rVV10's own forces, nearly always to 0.04 eV/Å, and to 0.1 unless a doubt says otherwise, by our optimiser, in which a learned potential only chooses the next point. Each energy is then a single point with a search for lower electronic states, magnetic ones included. The values in optB88-vdW, rev-vdW-DF2 and RPBE are such single points on r²SCAN+rVV10's structures, and not those methods' own minima or saddles. RPBE has no dispersion term, so can put a state that dispersion binds, as it does a large adsorbed molecule, far too high.", "form": "Its form is the product of a first reaction on the clean face: scission of its Si–Cl bond. Our rule on r²SCAN+rVV10's rates picked it as the likeliest to last, of the forms that were calculated.", "search": "Molecules were added one at a time, from 405 starts in all, which the potential PET-MAD (PET-MAD-S 1.6, learned from r²SCAN without spin), with D3(BJ) added, relaxed and ranked. The molecules could change their sites, and evenly spaced starts were tried too. The best were also annealed from 450 K with a second learned potential. At each listed coverage DFT took a few steps from the best few of each search, and relaxed the lowest. A lower packing may exist."}, "known_errors": ["This method's transition states missed our check against measurements: r²SCAN+rVV10 put 18 of 19, mostly of small molecules on silicon and metals, lower against the gas than experiments do, and was off by 0.38 eV on average (76% of their mean size, or 3.7 decades in a rate at 250 °C), and rev-vdW-DF2 by 0.30 eV (59%). A second check judged r²SCAN+rVV10's mean errors by pass marks that we fixed beforehand. Its measurements are mostly of small molecules, and its desorptions mostly of weakly bound ones, near 200 K. The 55 free-energy barriers to desorption from metals were 22% off, mostly too high, which passes, but is no better than guessing one value for all (rev-vdW-DF2 was 30% off, mostly too low, and misses). Without Au and Ag r²SCAN+rVV10's error is 32%, which would miss. The 31 on bare oxides and graphite were 18% off, which passes (rev-vdW-DF2 was 29% off, and misses). The 20 prefactors of desorption were 1.5 decades off, mostly too high, which only just passes, but is no better than guessing one value for all. The 16 free-energy barriers to a first reaction on metals were 26% off, mostly too low, which misses (rev-vdW-DF2 was 26% off, mostly too low, and misses). The 14 free-energy barriers to a layer's decomposition on metals were 51% off, mostly too high, which misses, and is no better than guessing one value for all (rev-vdW-DF2 was 50% off, and misses). The worst was four times too high, in a perfect layer that left its fragments no free site, and 3 more layers gave no value. The 10 chances that a precursor reacts at a collision were 4.2 decades off, too high in 8, which misses, and is no better than guessing one value for all (rev-vdW-DF2 was 4.0 decades off, too high in 8, and misses). About half of those references are our estimates from the dose that saturates a face, whereas the calculation is for its best site. The 12 chances that H₂ or CH₄ reacts at a collision with a metal were 1.6 decades off, too high in 12, which passes (rev-vdW-DF2 was 1.0 decades off, too high in 10, and passes). The 43 full layers' densities were 27% off, which misses. On metals the outcome was right for 42 of 43 molecules that react on heating, and 18 of 27 that leave whole, which misses. Another 5 of its slowest cases hadn't ended. No rate was checked for a precursor of Mo, Ru or Hf, on a native oxide, or for any precursor on a layer.", "Of 30 random early layers that were searched again, twice as hard and from another seed, 28 (nine on conductors) were compared in r²SCAN+rVV10, as the other two had since been given another form. The full layer's count changed in 10 (36%), by one molecule in seven and by two in three, so its density is rough. At the same coverage the mean energy of adding moved by 0.05 eV on average (4% of its mean size), either way. The first molecule's moved by over 0.1 eV in five, and by 0.69 eV (32%) at most.", "Every molecule takes one form, that of the first on the clean face, and counts only if it lies about as close to the face as that. Later reactions, such as further bonds to the face or cross-links, are left out, as are the barriers to adding each molecule. The cell holds a whole number of molecules, so the density comes in steps of 0.67 per nm². A real layer has disorder and gaps that so small a cell can't show.", "Energies are electronic ones, extrapolated to no smearing, with no zero-point, thermal or entropy terms and no spin–orbit coupling. They hold for this slab and coverage, and the slab's size wasn't varied for this case.", "These are calculated steps on ideal slabs, and no forecast of whether or where a film grows, even where the methods agree. A rule that we built on such steps called 22 of 50 published cases of selective deposition rightly (44%), where always saying “no selectivity” gets 25."], "doubts": ["Some of these results are doubtful; see the notes after them."], "coverages": {"about": "An energy of adding is the equation's, for each molecule that was added since the row before, and is negative where that is favourable. Heights are those of each molecule's top atom above the clean face's four highest heavy atoms. The hidden share and the widest opening (a circle's diameter) are of the molecules' van der Waals spheres, seen from straight above. The spacing is the mean distance to the nearest molecule's foot. Charges are Bader's, for each molecule's largest fragment. All but the energies are r²SCAN+rVV10's.", "in_order": [{"molecules": 0, "per_nm2": 0.0, "dipole_e_Å": 0.07, "work_function_eV": 4.96}, {"molecules": 1, "per_nm2": 0.7, "energy_of_adding_eV": {"r²SCAN+rVV10": -2.41, "rev-vdW-DF2": -2.08, "optB88-vdW": -1.95, "RPBE": -0.53}, "bonds_to_the_face": {"Si–W": {"for_each_molecule": 3.0, "mean_Å": 2.71}, "C–W": {"for_each_molecule": 2.0, "mean_Å": 2.62}}, "heights_Å": [4.4], "spacing_Å": 12.9, "hidden_share": 0.29, "widest_opening_Å": 7.7, "charge_e": -0.3, "dipole_e_Å": 0.66, "work_function_eV": 4.24}, {"molecules": 2, "per_nm2": 1.3, "bonds_to_the_face": {"Si–W": {"for_each_molecule": 3.0, "mean_Å": 2.7}, "C–W": {"for_each_molecule": 2.0, "mean_Å": 2.63}}, "heights_Å": [4.4, 4.4], "spacing_Å": 6.9, "hidden_share": 0.58, "widest_opening_Å": 4.0, "charge_e": -0.35, "dipole_e_Å": 1.05, "work_function_eV": 3.76}, {"molecules": 3, "per_nm2": 2.0, "is": "the full layer", "bonds_to_the_face": {"Si–W": {"for_each_molecule": 3.0, "mean_Å": 2.71}, "C–W": {"for_each_molecule": 2.0, "mean_Å": 2.65}}, "heights_Å": [4.4, 4.4, 4.5], "spacing_Å": 6.4, "hidden_share": 0.83, "widest_opening_Å": 2.1, "charge_e": -0.35, "dipole_e_Å": 1.27, "work_function_eV": 3.5}, {"molecules": 4, "per_nm2": 2.7, "is": "one more than the full layer", "bonds_to_the_face": {"Si–W": {"for_each_molecule": 2.5, "mean_Å": 2.77}, "C–W": {"for_each_molecule": 1.0, "mean_Å": 2.56}}, "heights_Å": [4.4, 4.5, 4.6, 4.6], "spacing_Å": 5.3, "hidden_share": 0.99, "widest_opening_Å": 0.4, "charge_e": -0.27, "dipole_e_Å": 1.07, "work_function_eV": 3.75}]}, "full_layer": {"criterion": "By our own criterion the layer is full once further molecules would each gain over 0.6 eV less than the first, on average. That is, roughly and within bounds of our own, how much more weakly a molecule could bind and still be taken up and stay at 200 °C.", "molecules": 3, "per_nm2": 2.0, "count_by_each_method_among_the_listed_coverages": {"r²SCAN+rVV10": 3, "rev-vdW-DF2": 3, "optB88-vdW": 3, "RPBE": 3}}, "values": [{"quantity": "the energy of adding the first molecule", "eV": {"r²SCAN+rVV10": -2.41, "rev-vdW-DF2": -2.08, "optB88-vdW": -1.95, "RPBE": -0.53}, "agreement": "The slab's 3 methods with dispersion agree on the sign, and span 0.46 eV, or 19% of r²SCAN+rVV10's value. RPBE, without dispersion, has the same sign as r²SCAN+rVV10."}, {"quantity": "the mean energy of adding a molecule, up to the full layer", "eV": {"r²SCAN+rVV10": -2.44, "rev-vdW-DF2": -2.09, "optB88-vdW": -1.99, "RPBE": -0.34}, "agreement": "The slab's 3 methods with dispersion agree on the sign, and span 0.45 eV, or 18% of r²SCAN+rVV10's value. RPBE, without dispersion, has the same sign as r²SCAN+rVV10."}], "notes": ["On a 3×3 mesh of k-points, r²SCAN+rVV10 moves the first molecule's energy by -0.12 eV (5%).", "On a 3×3 mesh of k-points, r²SCAN+rVV10 moves the full layer's mean energy by -0.05 eV (2%).", "optB88-vdW's values are less sure, since the program warned of the cell with 1 molecule, the cell with 2 molecules, the cell with 3 molecules, the cell with 4 molecules and the layer with a hole (density in vacuum).", "rev-vdW-DF2's values are less sure, since the program warned of the cell with 1 molecule, the cell with 2 molecules, the cell with 3 molecules, the cell with 4 molecules and the layer with a hole (density in vacuum).", "RPBE's values are less sure, since the program warned of the cell with 1 molecule, the cell with 2 molecules, the cell with 3 molecules, the cell with 4 molecules and the layer with a hole (density in vacuum)."], "structure": {"about": "The full layer as r²SCAN+rVV10 relaxed it, in Å, without the hydrogens on carbon. The vacuum lies along +z.", "cell_in_the_plane": [[12.94, 0.0], [-5.99, 11.47]], "molecules": ["Si 3.74 9.24 14.83; C 1.92 9.39 15.38; C 4.62 10.44 16.01; C 4.36 7.53 15.40; Cl -0.01 12.19 14.57", "Si 1.62 2.59 14.82; C 2.38 3.83 16.04; C 2.44 0.95 15.35; C -0.20 2.49 15.37; Cl -4.01 8.64 14.59", "Si 8.27 4.44 14.86; C 7.68 3.18 16.15; C 7.32 5.98 15.41; C 10.09 4.71 15.37; Cl 0.35 6.68 14.58"], "atoms_of_the_face_that_they_are_bonded_to": "W 2.33 3.82 12.63; W 2.13 6.55 12.63; W -0.54 8.22 12.62; W -0.79 10.85 12.64; W 5.05 2.21 12.65; W 4.64 7.65 12.75; W 1.97 9.33 12.73; W 7.74 0.59 12.65; W 7.56 3.31 12.65; W 7.28 5.98 12.74; W 4.47 10.39 12.63; W 10.04 4.39 12.75; W -3.13 7.10 12.61; W 7.14 8.74 12.64; W -0.19 2.74 12.74; W -0.41 5.42 12.60; W -3.24 9.88 12.62; W 2.51 1.08 12.72"}, "notes_on_the_results": {"doubts": ["The program warned of the cell with 1 molecule (density in vacuum).", "The program warned of the cell with 2 molecules (density in vacuum).", "The program warned of the cell with 3 molecules (density in vacuum).", "The program warned of the cell with 4 molecules (density in vacuum).", "The program warned of the layer with a hole (density in vacuum)."]}, "run_times": ["search for a layer's packing with the learned potential PET-MAD and D3(BJ), 5 runs (98 to 154 atoms): 287 to 824 s each on 32 vCPUs (AMD EPYC, Intel Xeon).", "r²SCAN+rVV10 relaxation, with the learned potential PET-MAD choosing the steps, 3 runs (84 to 112 atoms): 98 to 181 s each on 16 vCPUs (AMD EPYC).", "r²SCAN+rVV10 single point, with a search for lower electronic states, 10 runs (84 to 140 atoms): 767 to 1,485 s each on 16 vCPUs (AMD EPYC, Intel Xeon).", "anneals by molecular dynamics, and relaxations with a learned potential, and not DFT, 4 runs (98 to 140 atoms): 132 to 185 s each on one shared H100.", "r²SCAN+rVV10 start of a relaxation, with the learned potential PET-MAD choosing the steps, 20 runs (98 to 140 atoms): 102 to 428 s each on 16 vCPUs (AMD EPYC, Intel Xeon).", "r²SCAN+rVV10 relaxation of a molecule in the DFT code, with the learned potential PET-MAD choosing the steps (14 atoms): 35 s on 8 vCPUs (AMD EPYC).", "r²SCAN+rVV10 single point of a molecule in the DFT code, with a search for lower electronic states (14 atoms): 40 s on 8 vCPUs (AMD EPYC).", "search for a layer's weakest molecule with the learned potential PET-MAD and D3(BJ) (126 atoms): 28 s on 16 vCPUs (AMD EPYC).", "rev-vdW-DF2 single point, with a search for lower electronic states, 6 runs (84 to 140 atoms): 396 to 671 s each on 16 vCPUs (AMD EPYC, Intel Xeon).", "optB88-vdW single point, with a search for lower electronic states, 6 runs (84 to 140 atoms): 433 to 504 s each on 16 vCPUs (AMD EPYC).", "RPBE single point, with a search for lower electronic states, 6 runs (84 to 140 atoms): 398 to 524 s each on 16 vCPUs (AMD EPYC, Intel Xeon).", "rev-vdW-DF2 single point of a molecule in the DFT code, with a search for lower electronic states (14 atoms): 34 s on 8 vCPUs (AMD EPYC).", "optB88-vdW single point of a molecule in the DFT code, with a search for lower electronic states (14 atoms): 22 s on 8 vCPUs (AMD EPYC).", "RPBE single point of a molecule in the DFT code, with a search for lower electronic states (14 atoms): 22 s on 8 vCPUs (AMD EPYC)."]}